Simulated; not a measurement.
{"formula": "Hf5CoZn4", "space_group": "P4/mmm", "property": "magnetic ground state among collinear orders", "method": {"name": "r²SCAN", "program": "dft", "known_error": "On metals of V to Ni other than oxides and halides in our tests, it told rightly whether a magnet has a net moment or is an antiferromagnet in 82 of 96, made strong magnets' net moments 14% too large on average, and gave moments to 13 of 22 that have no magnetic order. Its competing phases and elements may have used any of our builds. Put on one zero, their energies agreed within 0.13 meV per atom in nine of ten, but about one magnetic run in fifty ended in another state."}, "notes": ["The moments are spins alone, and a site's is that within a sphere whose radius is about 0.4 of its atom's shortest bond.", "A label such as Hf2 counts that element's sites, in the structure's order.", "The values with spin–orbit coupling rest on a further run, with no atom moved and the spins started along c. All the others leave it out.", "The polarisation is averaged over about 0.1 eV.", "Moments that are too large can reverse the polarisation's sign, as they do in iron.", "r²SCAN puts the magnetic metals Cr, Fe and Co too low in energy beside many of their compounds, so one that has been made can seem unstable, most of all where that element is among its competing phases.", "In our tests r²SCAN made most magnetic metals' net moments too large, a few by over half. A weak moment can be several times too large, and even a large one may not be real."], "caution": "Some of these results are doubtful; see the notes after them.", "structure": {"cell": {"a": 3.25, "c": 16.396}, "sites": [["Hf", "1a", 0, 0, 0], ["Hf", "2g", 0, 0, 0.2026], ["Hf", "2g", 0, 0, 0.4058], ["Co", "1d", 0.5, 0.5, 0.5], ["Zn", "2h", 0.5, 0.5, 0.1012], ["Zn", "2h", 0.5, 0.5, 0.3043]], "relaxed_in": "r²SCAN", "starting_structure": "a guess, made by putting other elements into a known structure and scaling its cell"}, "values": {"magnetic_order": "ferromagnetic", "kind_of_order_is_decided_in_this_method": false, "net_moment_μB_per_formula_unit": 1.35, "magnetisation_T": 0.091, "site_moments_μB": {"Hf2": -0.03, "Co": 1.59}, "spin_polarisation_at_fermi_level_percent": 46, "with_spin_orbit": {"sizes_of_spin_moments_μB": {"Co": 1.58}, "net_spin_moment_μB_per_formula_unit": 1.4}, "without_it_on_the_same_k_points": {"sizes_of_spin_moments_μB": {"Co": 1.59}, "net_spin_moment_μB_per_formula_unit": 1.4}, "list_of_orders": [{"order": "parallel spins", "energy_meV_per_magnetic_atom": 0}, {"order": "spins opposed in none of the Co–Co pairs at 3.25 Å and all at 16.40 Å", "energy_meV_per_magnetic_atom": 0.8}, {"order": "spins opposed in half of the Co–Co pairs at 3.25 Å and all at 16.40 Å", "energy_meV_per_magnetic_atom": 5.6}, {"order": "spins opposed in half of the Co–Co pairs at 3.25 Å and none at 16.40 Å", "energy_meV_per_magnetic_atom": 6.2}, {"order": "spins opposed in all of the Co–Co pairs at 3.25 Å and half at 16.40 Å", "energy_meV_per_magnetic_atom": 9.6}]}, "ground_state": {"method": "r²SCAN", "program": "dft", "energy_above_hull_meV_per_atom": 21}, "notes_on_the_results": {"notes": ["By their coarse meshes of k-points, the list's energies can be several meV off.", "The magnetic order is undecided, since the lowest states are too close to rank with confidence. One of them has opposed spins and no net moment, and the values are for another.", "This is the lowest state found from nine collinear starts. The list's distances and energies, per Co, are from rougher runs with fewer k-points, on the structure relaxed from parallel spins. With the full k-points, and relaxed only where that promised a gain, the best other state lies 1.0 meV per Co higher. The list leaves out further states, from +10.8 up."]}}